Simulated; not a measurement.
{"material": "amorphous SiO₂/largely crystalline HfO₂ with an oxide layer of 75% In and 25% Lu", "family": "dipole layers between amorphous silica and largely crystalline hafnia", "design": {"dopant": "In", "codopant": "Lu", "share": 25}, "added_cations_1e14_per_cm2": {"In": 5.44, "Lu": 1.81}, "method": "Learned potentials made this structure. NEP89 quenched the two films, and PET-MAD relaxed them, and then, with every mass set to 25 u, melted the middle of the stack at 5000 K, held it at 3200 K for 4.5 ps, cooled it to 1400 K in 9 ps and then to 100 K, and relaxed it. r²SCAN at 500 eV (PAW, Γ point, dipole correction) then relaxed it for up to 12 steps, towards 0.12 eV/Å. Atoms tagged 0 stayed where the potentials put them, and those tagged 2 moved as one body. The undoped stacks' and crystalline oxides' values were calculated beforehand in the DFT code, with the same PAW files. A threshold shift is the vacuum step of a blank, which is the same stack with a layer of HfO₂, less this stack's.", "check_against_measurements": "This method missed its check: for six elements, differences between mean shifts were 0.32 V off, where 0.25 was allowed and predicting no change gives 0.44. That supports a large change's direction, and not its size. The other quantities are unchecked. No measured shift was compared for In. No measured shift was compared for Lu.", "limits": "There is no silicon channel, gate metal or fixed charge, and the layer was put at the interface by hand. The potentials have no explicit long-range electrostatics. PET-MAD's energies favour large dipoles more than r²SCAN's do, so it probably exaggerates differences between layers. The slab's free faces can set its gap. The melt's height is fixed by an assumed volume for each oxide, which the added thickness mostly repeats.", "note": "This is one small glass. Its step scatters from glass to glass by 0.6 to 1.2 V, depending on the layer, so only the mean of many is a prediction. A state's shares are as the DFT code divides it among the atoms, and another division would give other shares.", "zero_of_the_shifts": "The blank only adds HfO₂ to HfO₂, which should shift nothing, yet its vacuum step lies 0.26 ± 0.05 V from that of the stack with no layer, for an unknown cause. So the zero of these shifts is unsure by about that much, and those from the blank were mostly more negative than the measured ones. This layer's mean shift is negative from the blank and positive from the stack with no layer, so the calculation doesn't show which way it moves a threshold.", "threshold_shift_of_all_cells_V": {"mean": -0.205, "standard_error": 0.072, "cells": 127, "mean_from_the_stack_with_no_layer": 0.057}, "r2SCAN": {"vacuum_step_hafnia_less_silica_eV": -1.018, "slab_gap_eV": 3.569, "highest_filled_state_shares": {"O": 0.94, "Si": 0.0, "Hf": 0.05, "In": 0.0, "Lu": 0.0}, "lowest_empty_state_shares": {"O": 0.58, "Si": 0.05, "Hf": 0.04, "In": 0.3, "Lu": 0.02}, "threshold_shift_V": 0.471, "largest_force_left_eV_per_angstrom": 0.091, "dopants": {"In": {"effective_coordination_number": 4.83, "oxygen_bond_angstrom": 2.126, "share_of_its_oxygens_on_Si": 0.45, "share_of_its_oxygens_on_Hf": 0.5}, "Lu": {"effective_coordination_number": 5.6, "oxygen_bond_angstrom": 2.24, "share_of_its_oxygens_on_Si": 0.69, "share_of_its_oxygens_on_Hf": 0.46}}, "Si_O_Si_bridges": 39, "oxygens_on_one_Si": 18, "O_O_bonds": 0}, "structure_from_the_learned_potentials": {"cell_angstrom": [10.5, 10.5, 29.0], "elements": "O O Si Si O O O O O Si O O O Si Si Si O O Si O Si O O Si O Si O Si O O O O O O O Si Si O Si O Si Si Si O O O Si Si O Si O O O O Si O O Si O O O O O O Si O O O O O Si O Hf O O O O Hf Hf Hf O O O O O Hf O Hf O Hf O O O O Hf Hf O O Hf O O O Hf Hf Hf O O O O Hf O O Hf O O Hf Hf O O O O O O O O Hf O Hf O O O O Hf O O O Hf Hf O Hf O O Hf O In In O Lu In O O O In O O O In In O O O O O Lu", "tags": "01011100010100111110101100111011011000000010000101000001101110110101001122121222111121212111222212121112122211222112112212211112111212212221121211111111111111111111", "positions_angstrom": [[4.548, 9.423, 6.275], [9.877, 3.412, 9.383], [1.286, 8.733, 8.884], [0.548, 2.347, 9.858], [2.783, 2.078, 12.914], [3.7, 0.486, 10.486], [8.358, 1.677, 8.446], [8.595, 7.397, 7.739], [8.01, 4.345, 7.551], [4.765, 6.784, 10.187], [7.079, 8.586, 5.786], [0.098, 1.206, 10.965], [4.397, 6.359, 8.662], [4.321, 5.8, 7.166], [6.006, 5.661, 16.121], [8.798, 2.726, 15.48], [8.772, 8.766, 9.907], [8.066, 5.111, 12.41], [7.604, 6.133, 11.295], [0.946, 1.65, 8.428], [9.34, 7.388, 9.166], [2.76, 8.645, 8.197], [5.982, 1.405, 9.692], [2.947, 3.133, 11.758], [8.089, 6.135, 5.56], [7.242, 4.876, 6.206], [5.442, 4.504, 15.088], [4.373, 1.753, 9.764], [7.423, 3.22, 16.177], [6.336, 0.711, 5.304], [5.231, 8.303, 10.3], [0.861, 5.572, 11.764], [6.229, 2.314, 7.343], [3.352, 6.556, 10.987], [2.492, 6.852, 13.509], [0.662, 1.818, 6.817], [0.393, 9.435, 6.21], [3.767, 2.085, 8.278], [6.037, 2.273, 5.745], [2.039, 2.406, 6.241], [8.977, 3.139, 8.015], [6.831, 1.205, 8.344], [0.496, 10.229, 11.565], [0.237, 0.528, 5.911], [6.647, 10.227, 7.723], [4.456, 2.57, 5.605], [3.451, 2.866, 6.86], [8.194, 9.091, 11.374], [1.895, 8.942, 5.768], [0.812, 3.799, 16.607], [9.952, 2.892, 6.732], [6.951, 3.549, 5.234], [3.434, 4.455, 7.142], [9.718, 8.455, 5.616], [8.378, 7.651, 6.152], [4.25, 3.024, 10.781], [1.718, 3.139, 10.65], [3.227, 8.516, 6.623], [7.066, 10.209, 11.694], [3.095, 4.553, 12.614], [9.48, 9.745, 12.183], [3.613, 6.975, 6.296], [8.934, 1.096, 15.527], [6.071, 5.938, 10.782], [6.135, 9.835, 6.225], [8.677, 6.214, 10.064], [0.512, 7.299, 9.061], [7.791, 7.651, 12.115], [0.296, 9.447, 7.823], [5.799, 5.492, 6.6], [2.366, 5.978, 12.139], [1.167, 9.423, 10.33], [1.517, 0.112, 22.236], [5.352, 8.866, 21.757], [2.11, 8.89, 18.325], [0.148, 0.115, 23.709], [0.948, 7.105, 20.008], [9.354, 1.861, 23.337], [1.516, 7.112, 22.235], [9.354, 8.86, 23.339], [1.334, 4.167, 15.153], [8.961, 8.893, 18.956], [8.993, 2.1, 18.942], [7.359, 6.352, 15.583], [5.397, 7.114, 23.715], [7.771, 3.552, 18.294], [8.208, 0.111, 23.765], [5.413, 5.65, 19.56], [2.628, 1.862, 21.953], [0.172, 5.334, 19.606], [3.49, 5.809, 18.783], [9.098, 3.016, 13.916], [0.149, 7.114, 23.71], [8.208, 3.612, 23.764], [4.101, 8.86, 23.34], [6.765, 7.112, 22.241], [6.251, 5.115, 17.688], [0.101, 5.367, 21.752], [5.31, 2.634, 15.994], [7.876, 1.862, 21.953], [6.006, 2.198, 17.862], [2.188, 6.9, 16.151], [2.532, 0.178, 17.23], [1.516, 3.612, 22.236], [6.816, 8.817, 19.175], [8.208, 7.111, 23.766], [5.397, 0.113, 23.714], [7.877, 5.363, 21.952], [4.319, 3.723, 19.856], [5.201, 1.857, 19.65], [7.879, 8.861, 21.953], [5.397, 3.613, 23.716], [4.1, 5.361, 23.342], [4.106, 9.399, 16.874], [1.238, 3.577, 20.011], [4.101, 1.86, 23.342], [8.366, 7.575, 14.461], [6.905, 6.978, 20.185], [0.102, 8.866, 21.753], [5.35, 5.366, 21.758], [5.2, 7.66, 18.691], [0.148, 3.613, 23.708], [2.956, 3.612, 23.764], [3.411, 1.515, 18.763], [9.664, 8.52, 15.669], [0.339, 1.759, 19.331], [6.722, 3.63, 20.021], [6.766, 0.111, 22.242], [6.359, 0.106, 20.021], [8.93, 5.069, 18.91], [0.29, 0.141, 17.962], [2.956, 0.111, 23.764], [3.471, 7.547, 17.564], [0.101, 1.866, 21.751], [2.63, 8.862, 21.949], [1.204, 0.173, 20.218], [9.353, 5.361, 23.338], [6.765, 3.612, 22.241], [5.35, 1.867, 21.758], [2.907, 3.774, 18.502], [1.374, 9.925, 12.86], [2.955, 7.111, 23.763], [0.4, 8.99, 19.496], [2.629, 5.362, 21.951], [1.116, 8.046, 14.754], [5.605, 9.871, 15.504], [1.37, 2.468, 17.485], [3.201, 5.325, 15.009], [2.821, 0.418, 14.011], [3.675, 3.826, 16.717], [9.718, 3.546, 16.552], [6.974, 9.534, 17.242], [4.92, 9.785, 11.6], [10.074, 6.683, 13.997], [4.759, 6.691, 16.088], [1.714, 9.96, 15.536], [9.998, 4.795, 13.094], [9.014, 10.009, 16.953], [4.492, 9.729, 13.615], [7.37, 9.326, 14.391], [1.105, 4.911, 17.794], [3.778, 1.243, 15.849], [6.203, 1.336, 14.673], [7.88, 0.702, 13.576]]}, "structure_after_r2SCAN": {"cell_angstrom": [10.5, 10.5, 29.0], "elements": "O O Si Si O O O O O Si O O O Si Si Si O O Si O Si O O Si O Si O Si O O O O O O O Si Si O Si O Si Si Si O O O Si Si O Si O O O O Si O O Si O O O O O O Si O O O O O Si O Hf O O O O Hf Hf Hf O O O O O Hf O Hf O Hf O O O O Hf Hf O O Hf O O O Hf Hf Hf O O O O Hf O O Hf O O Hf Hf O O O O O O O O Hf O Hf O O O O Hf O O O Hf Hf O Hf O O Hf O In In O Lu In O O O In O O O In In O O O O O Lu", "tags": "01011100010100111110101100111011011000000010000101000001101110110101001122121222111121212111222212121112122211222112112212211112111212212221121211111111111111111111", "positions_angstrom": [[4.548, 9.423, 6.275], [9.874, 3.448, 9.364], [1.286, 8.733, 8.884], [0.58, 2.428, 9.821], [2.827, 2.482, 12.892], [3.679, 0.639, 10.575], [8.358, 1.677, 8.446], [8.595, 7.397, 7.739], [8.01, 4.345, 7.551], [4.817, 6.983, 10.088], [7.079, 8.586, 5.786], [0.154, 1.301, 10.942], [4.397, 6.359, 8.662], [4.321, 5.8, 7.166], [6.087, 5.996, 15.776], [8.909, 3.007, 15.13], [8.867, 8.846, 9.803], [8.09, 5.381, 12.475], [7.572, 6.3, 11.302], [0.946, 1.65, 8.428], [9.354, 7.409, 9.149], [2.76, 8.645, 8.197], [5.957, 1.427, 9.675], [2.986, 3.409, 11.627], [8.089, 6.135, 5.56], [7.242, 4.876, 6.206], [5.528, 4.869, 14.714], [4.366, 1.841, 9.764], [7.54, 3.598, 15.744], [6.336, 0.711, 5.304], [5.398, 8.474, 10.038], [0.898, 5.834, 11.514], [6.229, 2.314, 7.343], [3.362, 7.002, 10.829], [2.502, 7.16, 13.263], [0.662, 1.818, 6.817], [0.393, 9.435, 6.21], [3.767, 2.085, 8.278], [6.037, 2.273, 5.745], [2.039, 2.406, 6.241], [8.977, 3.139, 8.015], [6.831, 1.205, 8.344], [0.551, 10.314, 11.493], [0.237, 0.528, 5.911], [6.647, 10.227, 7.723], [4.456, 2.57, 5.605], [3.451, 2.866, 6.86], [8.266, 9.235, 11.23], [1.895, 8.942, 5.768], [0.915, 4.08, 16.24], [9.952, 2.892, 6.732], [6.951, 3.549, 5.234], [3.434, 4.455, 7.142], [9.718, 8.455, 5.616], [8.378, 7.651, 6.152], [4.29, 3.189, 10.673], [1.743, 3.282, 10.546], [3.227, 8.516, 6.623], [7.192, 10.41, 11.433], [3.166, 4.894, 12.327], [9.556, 9.809, 12.087], [3.613, 6.975, 6.296], [8.986, 1.388, 15.237], [6.024, 6.114, 10.829], [6.135, 9.835, 6.225], [8.633, 6.288, 10.061], [0.512, 7.299, 9.061], [7.752, 7.866, 11.997], [0.296, 9.447, 7.823], [5.799, 5.492, 6.6], [2.376, 6.301, 11.903], [1.213, 9.472, 10.295], [1.7, 0.431, 21.817], [5.535, 9.185, 21.338], [2.2, 9.213, 17.985], [0.332, 0.435, 23.29], [1.101, 7.424, 19.597], [9.538, 2.181, 22.917], [1.7, 7.431, 21.816], [9.538, 9.18, 22.92], [1.347, 4.519, 14.768], [9.058, 9.2, 18.626], [9.108, 2.434, 18.571], [7.452, 6.707, 15.33], [5.58, 7.434, 23.296], [7.931, 3.897, 17.876], [8.392, 0.431, 23.345], [5.533, 5.967, 19.175], [2.812, 2.181, 21.533], [0.328, 5.662, 19.19], [3.592, 6.09, 18.406], [9.292, 3.222, 13.58], [0.333, 7.434, 23.29], [8.392, 3.932, 23.344], [4.285, 9.18, 22.921], [6.949, 7.431, 21.822], [6.335, 5.397, 17.319], [0.285, 5.687, 21.332], [5.449, 2.972, 15.589], [8.06, 2.182, 21.534], [6.179, 2.518, 17.437], [2.261, 7.238, 15.852], [2.672, 0.491, 16.961], [1.7, 3.931, 21.816], [6.913, 9.12, 18.84], [8.392, 7.43, 23.346], [5.581, 0.433, 23.294], [8.061, 5.682, 21.533], [4.494, 4.046, 19.455], [5.397, 2.198, 19.237], [8.063, 9.181, 21.534], [5.581, 3.933, 23.296], [4.284, 5.681, 22.922], [4.225, 9.698, 16.615], [1.395, 3.9, 19.614], [4.285, 2.18, 22.923], [8.476, 7.919, 14.234], [7.081, 7.265, 19.772], [0.286, 9.186, 21.333], [5.534, 5.686, 21.338], [5.276, 7.958, 18.408], [0.332, 3.933, 23.288], [3.14, 3.932, 23.344], [3.583, 1.864, 18.399], [9.774, 8.848, 15.438], [0.444, 2.086, 18.99], [6.9, 3.924, 19.613], [6.95, 0.43, 21.822], [6.537, 0.45, 19.633], [9.086, 5.402, 18.502], [0.357, 0.474, 17.655], [3.14, 0.431, 23.344], [3.552, 7.865, 17.258], [0.285, 2.186, 21.331], [2.814, 9.182, 21.53], [1.389, 0.499, 19.808], [9.536, 5.681, 22.918], [6.949, 3.932, 21.822], [5.534, 2.187, 21.338], [3.052, 4.063, 18.121], [1.452, 10.076, 12.776], [3.139, 7.431, 23.343], [0.504, 9.316, 19.137], [2.812, 5.682, 21.532], [1.2, 8.434, 14.486], [5.708, 10.218, 15.232], [1.488, 2.759, 17.108], [3.282, 5.665, 14.704], [2.968, 0.693, 13.747], [3.752, 4.094, 16.302], [9.817, 3.818, 16.221], [7.052, 9.835, 16.928], [5.076, 9.892, 11.421], [10.167, 7.048, 13.712], [4.831, 7.012, 15.778], [1.824, 10.346, 15.297], [10.126, 5.103, 12.957], [9.088, 10.346, 16.673], [4.581, 9.914, 13.404], [7.482, 9.666, 14.118], [1.235, 5.199, 17.396], [4.014, 1.477, 15.542], [6.308, 1.686, 14.25], [7.999, 1.027, 13.247]]}, "run_times": ["melt and quench of 2 cells with the learned potential PET-MAD, 64 runs (164 atoms): 2,206 to 5,253 s each on 4 vCPUs (AMD EPYC, Intel Xeon).", "r²SCAN relaxation, 128 runs (164 atoms): 121 to 874 s each on 16 vCPUs (AMD EPYC, Intel Xeon).", "HSE06 single point, 4 runs (164 atoms): 380 to 559 s each on 16 vCPUs (AMD EPYC)."]}